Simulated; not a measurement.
{"formula": "ZrS2", "space_group": "R-3m", "property": "point defect", "of": {"defect": "N on S's site", "site": ["S", "6c", 0, 0, 0.2104]}, "method": {"name": "HSE06 supercell at one k-point, with the atoms held where r²SCAN+rVV10 left them after a search in PBEsol, and corrected for its size", "program": "VASP 6.6.1, with our DFT code for the band gap and the permittivities, and pydefect 0.10.1 for the correction"}, "notes": ["Charges from +1 to −1 were calculated, in a supercell of 48 atoms whose images lie 9.7 Å apart. There, at one mean-value k-point, away from Γ, VASP relaxed eleven defect structures with PBEsol, and then, with r²SCAN+rVV10, the best at each charge that the defect held. A relaxation stops, often at its first step in the second functional, once it is predicted to gain under 4 meV more in the first or 8 meV in the second, and that gain is counted. One that runs out of steps may have up to 50 meV left. The size correction (after Kumagai and Oba) uses a static permittivity of 6 to 43 by axis. Of two sites it is on the one that is lowest at a charge of −1, by 0.02 eV in PBEsol. Its other charges were started only there, and on another site its levels may differ.", "Only the nearest neighbours are listed, so longer bonds may be left out.", "The remaining notes are on the crystal's structure and ground state.", "The gap in r²SCAN+rVV10 is typically 20 to 30% too narrow, by our tests."], "caution": "Some of these results are doubtful; see the notes after them.", "values": {"host_band_gap_eV": 1.63, "stable_charges": [1, -1], "further_charges_may_be_stable": true, "transition_levels": [{"charges": "+1/-1", "above_valence_band_eV": 0.12, "below_conduction_band_eV": 1.52}]}, "structure": {"cell": {"a": 3.676, "c": 35.553}, "sites": [["Zr", "6c", 0, 0, 0.0824], ["S", "6c", 0, 0, 0.2104], ["S", "6c", 0, 0, 0.3752]], "relaxed_in": "r²SCAN+rVV10", "starting_structure": "a calculated one from the Alexandria database"}, "ground_state": {"method": "r²SCAN+rVV10", "program": "our DFT code", "energy_above_hull_meV_per_atom": 0, "magnetic_order": "none"}, "notes_on_the_results": {"notes": ["VASP then ran HSE06 on three of the defect's structures and on the perfect cell, with the atoms held. Those are the states that were stable in r²SCAN or might become so, and the hybrid hasn't tested any other charge. The valence-band top is the perfect cell's highest level, moved by r²SCAN's step from its k-point to the true top, and the gap of 1.6 eV is HSE06's by our DFT code.", "As the Fermi level rises through the gap, the defect's charge goes from +1 to −1. (+1/−1) lies 0.12 eV above the valence-band top and 1.52 eV below the conduction-band bottom. It takes more than one electron at once, but there the charge 0 lies 0.09 eV higher by a hydrogen-like estimate, so near that a negative U isn't shown.", "Counting from the valence-band top, the study from r²SCAN+rVV10's energies, in the same gap, has (0/−1) shallow, about 0.024 eV from the valence-band top by a hydrogen-like model.", "At a charge of −1, it has 3 Zr at 2.07 Å, where S had 3 Zr at 2.57 Å, and lies 0.7 Å off the site. At a charge of +1, it has 1 S at 1.83 Å and 3 Zr at 2.10 to 2.50 Å, where S had 3 Zr at 2.57 Å, and lies 1.5 Å off the site.", "In HSE06 some of the charge is in a band at a charge of 0, so that state is left out.", "A charge of 0 came out stable in r²SCAN, and here its energy is only an estimate, so the level that skips it may be false."], "on_the_method": {"known_error": "Only two deep acceptors' levels were checked, which were 0.06 and 0.13 eV deeper than measured."}}, "run_times": {"this_property": ["Our DFT code, r²SCAN single point, 2 runs (6 atoms): 6 s (100 k-points) and 7 s (338 k-points) on 4 vCPUs (AMD EPYC).", "Our DFT code, r²SCAN single point with band energies, 3 runs (6 atoms, 100 k-points): from 5 s (bands at 8 k-points) to 9 s (bands at 61 k-points) on 4 vCPUs (AMD EPYC), summing to 20 s.", "Our DFT code, HSE06 single point with band energies, 2 runs (6 atoms, 121 k-points): 61 s (bands at 1 k-point) and 64 s (bands at 2 k-points) on 16 vCPUs (Intel Xeon).", "Our DFT code, r²SCAN single point with band energies (6 atoms, 128 k-points, bands at 4 k-points): 9 s on 4 vCPUs (Intel Xeon).", "Our DFT code, r²SCAN DFPT Γ-point phonons, permittivity and Born charges with their ground state (6 atoms, 121 k-points, 392-point k-mesh for the density and further k-points of its own for the field's response): 33 s on 16 vCPUs (Intel Xeon).", "pydefect, finite-size charge corrections, 18 runs: 2 to 4 s each on 4 vCPUs (Intel Xeon), summing to 41 s.", "Its runs, timed or not, include those on the perfect crystal, and the semilocal search for the defect's structures."]}}